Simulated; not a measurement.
{"material": "amorphous SiO₂/largely crystalline HfO₂ with an oxide layer of 75% Ge and 25% Al", "family": "dipole layers between amorphous silica and largely crystalline hafnia", "design": {"dopant": "Ge", "codopant": "Al", "share": 25}, "added_cations_1e14_per_cm2": {"Al": 1.81, "Ge": 5.44}, "method": "Learned potentials made this structure. NEP89 quenched the two films, and PET-MAD relaxed them, and then, with every mass set to 25 u, melted the middle of the stack at 5000 K, held it at 3200 K for 4.5 ps, cooled it to 1400 K in 9 ps and then to 100 K, and relaxed it. r²SCAN at 500 eV (PAW, Γ point, dipole correction) then relaxed it for up to 12 steps, towards 0.12 eV/Å. Atoms tagged 0 stayed where the potentials put them, and those tagged 2 moved as one body. The undoped stacks' and crystalline oxides' values were calculated beforehand in the DFT code, with the same PAW files. A threshold shift is the vacuum step of a blank, which is the same stack with a layer of HfO₂, less this stack's.", "check_against_measurements": "This method missed its check: for six elements, differences between mean shifts were 0.32 V off, where 0.25 was allowed and predicting no change gives 0.44. That supports a large change's direction, and not its size. The other quantities are unchecked. Measured with Al alone, in other stacks: +40 mV for each 10¹⁴/cm² (Suarez-Segovia et al., IEEE Electron Device Letters), and +0.12 V for 0.56 nm of its oxide (Zheng et al., IEEE Transactions on Electron Devices, 2022). No measured shift was compared for Ge.", "limits": "There is no silicon channel, gate metal or fixed charge, and the layer was put at the interface by hand. The potentials have no explicit long-range electrostatics. PET-MAD's energies favour large dipoles more than r²SCAN's do, so it probably exaggerates differences between layers. The slab's free faces can set its gap. The melt's height is fixed by an assumed volume for each oxide, which the added thickness mostly repeats.", "note": "This is one small glass. Its step scatters from glass to glass by 0.6 to 1.2 V, depending on the layer, so only the mean of many is a prediction. A state's shares are as the DFT code divides it among the atoms, and another division would give other shares.", "zero_of_the_shifts": "The blank only adds HfO₂ to HfO₂, which should shift nothing, yet its vacuum step lies 0.26 ± 0.05 V from that of the stack with no layer, for an unknown cause. So the zero of these shifts is unsure by about that much, and those from the blank were mostly more negative than the measured ones.", "threshold_shift_of_all_cells_V": {"mean": 0.017, "standard_error": 0.077, "cells": 126, "mean_from_the_stack_with_no_layer": 0.277}, "r2SCAN": {"vacuum_step_hafnia_less_silica_eV": -1.657, "slab_gap_eV": 4.063, "highest_filled_state_shares": {"O": 0.96, "Si": 0.02, "Hf": 0.0, "Ge": 0.01, "Al": 0.0}, "lowest_empty_state_shares": {"O": 0.57, "Si": 0.04, "Hf": 0.15, "Ge": 0.22, "Al": 0.02}, "threshold_shift_V": 0.097, "largest_force_left_eV_per_angstrom": 0.109, "dopants": {"Al": {"effective_coordination_number": 4.65, "oxygen_bond_angstrom": 1.891, "share_of_its_oxygens_on_Si": 0.1, "share_of_its_oxygens_on_Hf": 0.8}, "Ge": {"effective_coordination_number": 3.93, "oxygen_bond_angstrom": 1.761, "share_of_its_oxygens_on_Si": 0.57, "share_of_its_oxygens_on_Hf": 0.29}}, "Si_O_Si_bridges": 40, "oxygens_on_one_Si": 16, "O_O_bonds": 0}, "structure_from_the_learned_potentials": {"cell_angstrom": [10.5, 10.5, 29.0], "elements": "O O Si O O O O Si Si O O Si O O O Si O O Si Si Si O O Si O O O Si O O Si Si O O O O O Si Si O O O Si Si O O Si O O Si O O O O O O O O O Si O Si Si O O O O Si Si O O Si O Hf O Hf O Hf Hf O O Hf Hf O O O O Hf O O O O O O O Hf O Hf O Hf O Hf O O Hf O O Hf O O O Hf O Hf O O O O O Hf O O O Hf O O O O Hf Hf O Hf Hf Hf O O O Hf O O O O O Hf Ge Ge Ge O O O O O O O O Al O O Al Ge O O Ge O O Ge O", "tags": "01110100010100111001001000001100110001001010111011101010000110101111011111221112112122221122211211111212211122222222111112111212122112122221122211111111111111111111111", "positions_angstrom": [[2.293, 9.936, 7.225], [6.984, 10.359, 10.577], [6.429, 8.527, 14.473], [3.182, 6.644, 13.213], [10.026, 10.475, 7.43], [1.465, 7.786, 11.709], [7.614, 9.796, 6.121], [3.198, 8.731, 6.63], [0.568, 2.601, 8.698], [5.205, 2.761, 12.947], [9.346, 1.275, 5.333], [4.259, 2.093, 11.748], [1.461, 1.271, 8.706], [9.196, 4.045, 5.465], [6.682, 4.903, 13.111], [6.458, 6.709, 9.711], [5.06, 7.876, 15.024], [6.15, 9.936, 8.277], [1.002, 10.329, 8.124], [7.662, 5.094, 11.86], [3.392, 6.002, 7.507], [3.493, 7.612, 7.783], [8.582, 6.377, 12.318], [0.441, 7.893, 5.83], [5.853, 1.203, 6.315], [0.282, 7.858, 7.472], [1.754, 5.787, 7.573], [6.083, 5.442, 6.772], [7.546, 7.326, 14.624], [4.818, 0.982, 10.679], [0.398, 6.431, 8.282], [9.341, 2.633, 6.254], [6.7, 5.388, 10.599], [3.691, 3.291, 10.804], [2.081, 8.043, 5.558], [0.166, 2.857, 7.156], [4.703, 9.292, 6.149], [2.959, 4.337, 9.821], [6.062, 10.117, 6.66], [10.09, 9.16, 5.249], [4.664, 4.76, 14.806], [6.029, 2.026, 8.776], [2.123, 6.33, 12.049], [9.2, 10.286, 6.025], [1.211, 9.312, 9.397], [1.504, 3.774, 9.324], [0.535, 3.778, 13.095], [9.614, 5.577, 7.686], [0.384, 2.853, 11.782], [5.789, 3.915, 13.998], [9.718, 2.35, 9.586], [6.267, 6.156, 8.215], [0.71, 0.079, 13.208], [4.55, 5.86, 6.306], [3.12, 1.263, 12.543], [10.116, 6.56, 5.318], [7.469, 5.895, 5.999], [5.995, 3.833, 6.776], [8.076, 2.392, 7.234], [5.953, 0.581, 9.542], [6.336, 8.878, 12.853], [9.087, 5.544, 6.11], [9.42, 2.494, 11.169], [3.85, 4.76, 8.476], [9.821, 9.19, 10.978], [9.075, 8.905, 13.437], [5.3, 7.709, 10.39], [0.562, 8.304, 10.461], [6.465, 2.39, 7.258], [8.401, 3.723, 11.399], [0.215, 6.829, 9.807], [8.85, 7.291, 13.661], [8.07, 4.394, 18.414], [8.088, 0.624, 19.535], [4.647, 0.462, 21.742], [8.139, 1.724, 23.32], [1.187, 4.843, 18.23], [1.012, 6.168, 19.718], [2.901, 3.358, 18.526], [6.385, 2.875, 23.749], [4.54, 2.137, 18.138], [3.622, 6.484, 15.07], [9.885, 4.31, 22.218], [9.887, 9.861, 19.838], [4.647, 5.712, 21.736], [9.892, 0.434, 23.695], [1.136, 0.468, 21.737], [4.641, 6.972, 23.318], [2.979, 7.007, 19.836], [1.813, 5.725, 15.732], [9.895, 8.125, 23.747], [8.143, 8.44, 21.934], [4.644, 8.439, 21.929], [4.673, 4.57, 18.085], [10.116, 6.623, 14.388], [4.64, 1.724, 23.32], [6.398, 1.819, 19.931], [4.723, 5.916, 19.572], [9.469, 6.947, 19.631], [6.321, 3.241, 18.481], [6.444, 9.718, 20.036], [1.137, 1.725, 23.319], [2.82, 1.872, 19.948], [1.136, 3.192, 21.928], [1.138, 6.975, 23.314], [2.989, 4.532, 20.113], [1.866, 10.325, 17.94], [10.013, 3.605, 18.377], [6.396, 0.434, 23.692], [4.639, 3.186, 21.926], [2.889, 5.682, 23.68], [9.892, 9.562, 22.221], [8.135, 5.718, 21.737], [2.888, 4.305, 22.215], [8.137, 3.191, 21.93], [1.131, 5.715, 21.734], [6.716, 6.924, 19.408], [4.665, 7.327, 17.981], [2.298, 0.576, 15.296], [3.027, 8.54, 18.428], [2.923, 9.817, 20.116], [2.889, 8.122, 23.746], [1.158, 2.338, 18.1], [4.552, 0.747, 19.649], [9.683, 1.883, 19.51], [6.39, 5.683, 23.694], [9.527, 3.867, 13.738], [6.389, 8.124, 23.751], [6.237, 8.586, 18.368], [6.395, 9.558, 22.223], [8.147, 0.467, 21.739], [1.096, 0.8, 19.538], [9.761, 8.362, 18.141], [6.388, 4.309, 22.22], [1.101, 7.885, 18.599], [9.887, 2.876, 23.747], [2.889, 0.433, 23.688], [8.141, 6.972, 23.322], [2.888, 2.874, 23.746], [2.572, 8.399, 16.322], [9.665, 6.735, 17.023], [1.142, 8.442, 21.924], [9.886, 5.684, 23.69], [2.892, 9.558, 22.221], [6.594, 8.743, 11.121], [1.524, 9.829, 16.245], [0.091, 5.84, 15.872], [4.695, 9.859, 18.171], [1.098, 5.206, 12.65], [7.692, 7.741, 10.087], [8.004, 9.59, 17.851], [2.738, 5.701, 10.68], [8.915, 1.152, 11.967], [9.766, 4.146, 16.26], [1.478, 2.921, 14.104], [7.935, 0.364, 16.342], [6.882, 9.793, 15.422], [6.936, 3.34, 15.108], [8.094, 5.725, 19.814], [1.881, 1.244, 13.74], [8.963, 1.463, 15.394], [6.314, 4.528, 20.132], [9.734, 10.157, 12.413], [10.311, 9.542, 16.467], [9.957, 4.585, 20.137], [8.718, 3.149, 15.113], [7.539, 1.573, 17.68]]}, "structure_after_r2SCAN": {"cell_angstrom": [10.5, 10.5, 29.0], "elements": "O O Si O O O O Si Si O O Si O O O Si O O Si Si Si O O Si O O O Si O O Si Si O O O O O Si Si O O O Si Si O O Si O O Si O O O O O O O O O Si O Si Si O O O O Si Si O O Si O Hf O Hf O Hf Hf O O Hf Hf O O O O Hf O O O O O O O Hf O Hf O Hf O Hf O O Hf O O Hf O O O Hf O Hf O O O O O Hf O O O Hf O O O O Hf Hf O Hf Hf Hf O O O Hf O O O O O Hf Ge Ge Ge O O O O O O O O Al O O Al Ge O O Ge O O Ge O", "tags": "01110100010100111001001000001100110001001010111011101010000110101111011111221112112122221122211211111212211122222222111112111212122112122221122211111111111111111111111", "positions_angstrom": [[2.293, 9.936, 7.225], [6.982, 10.362, 10.574], [6.581, 8.338, 14.405], [3.252, 6.564, 13.177], [10.026, 10.475, 7.43], [1.492, 7.739, 11.705], [7.614, 9.796, 6.121], [3.198, 8.731, 6.63], [0.568, 2.601, 8.698], [5.304, 2.681, 12.824], [9.346, 1.275, 5.333], [4.278, 2.042, 11.694], [1.461, 1.271, 8.706], [9.196, 4.045, 5.465], [6.8, 4.801, 13.074], [6.478, 6.683, 9.71], [5.22, 7.714, 15.009], [6.15, 9.936, 8.277], [1.002, 10.329, 8.124], [7.735, 5.014, 11.795], [3.392, 6.002, 7.507], [3.493, 7.612, 7.783], [8.706, 6.271, 12.204], [0.441, 7.893, 5.83], [5.853, 1.203, 6.315], [0.282, 7.858, 7.472], [1.754, 5.787, 7.573], [6.083, 5.442, 6.772], [7.672, 7.114, 14.497], [4.774, 0.925, 10.607], [0.398, 6.431, 8.282], [9.341, 2.633, 6.254], [6.742, 5.352, 10.572], [3.662, 3.251, 10.794], [2.081, 8.043, 5.558], [0.166, 2.857, 7.156], [4.703, 9.292, 6.149], [2.962, 4.319, 9.808], [6.062, 10.117, 6.66], [10.09, 9.16, 5.249], [4.763, 4.621, 14.724], [6.029, 2.026, 8.776], [2.18, 6.286, 12.014], [9.2, 10.286, 6.025], [1.214, 9.309, 9.405], [1.49, 3.782, 9.326], [0.596, 3.678, 12.974], [9.614, 5.577, 7.686], [0.426, 2.724, 11.688], [5.887, 3.789, 13.911], [9.706, 2.278, 9.532], [6.267, 6.156, 8.215], [0.82, -0.04, 12.987], [4.55, 5.86, 6.306], [3.212, 1.195, 12.56], [10.116, 6.56, 5.318], [7.469, 5.895, 5.999], [5.995, 3.833, 6.776], [8.076, 2.392, 7.234], [5.952, 0.568, 9.52], [6.478, 8.802, 12.821], [9.087, 5.544, 6.11], [9.435, 2.395, 11.116], [3.85, 4.76, 8.476], [9.797, 9.1, 10.957], [9.216, 8.783, 13.442], [5.328, 7.681, 10.401], [0.586, 8.273, 10.459], [6.465, 2.39, 7.258], [8.42, 3.626, 11.306], [0.235, 6.803, 9.807], [8.997, 7.145, 13.567], [8.168, 4.016, 18.16], [8.215, 0.184, 19.267], [4.732, 0.022, 21.439], [8.224, 1.284, 23.018], [1.239, 4.383, 17.891], [1.154, 5.65, 19.411], [2.995, 2.905, 18.213], [6.47, 2.435, 23.447], [4.675, 1.706, 17.828], [3.704, 6.342, 15.025], [9.97, 3.87, 21.916], [10.008, 9.401, 19.649], [4.731, 5.272, 21.434], [9.977, -0.007, 23.392], [1.22, 0.027, 21.434], [4.726, 6.531, 23.015], [3.07, 6.611, 19.555], [1.913, 5.466, 15.577], [9.979, 7.685, 23.445], [8.227, 8.0, 21.632], [4.728, 7.999, 21.626], [4.772, 4.145, 17.81], [10.282, 6.474, 14.26], [4.724, 1.284, 23.018], [6.534, 1.406, 19.568], [4.796, 5.528, 19.242], [9.518, 6.473, 19.409], [6.45, 2.843, 18.159], [6.428, 9.31, 19.684], [1.221, 1.284, 23.017], [2.955, 1.455, 19.648], [1.221, 2.751, 21.625], [1.223, 6.535, 23.012], [3.011, 4.133, 19.785], [1.79, 9.856, 17.727], [10.069, 3.107, 18.122], [6.48, -0.006, 23.39], [4.724, 2.746, 21.623], [2.973, 5.242, 23.377], [9.976, 9.122, 21.918], [8.219, 5.277, 21.435], [2.972, 3.865, 21.913], [8.221, 2.75, 21.627], [1.215, 5.275, 21.432], [6.737, 6.548, 18.996], [4.629, 6.905, 17.59], [2.216, 0.423, 15.215], [3.029, 8.142, 18.148], [3.018, 9.396, 19.815], [2.974, 7.682, 23.443], [1.245, 1.888, 17.837], [4.685, 0.306, 19.337], [9.833, 1.432, 19.38], [6.474, 5.242, 23.391], [9.578, 3.803, 13.588], [6.474, 7.684, 23.448], [6.254, 8.228, 17.895], [6.479, 9.117, 21.921], [8.232, 0.026, 21.436], [1.185, 0.414, 19.329], [9.791, 7.904, 18.056], [6.472, 3.869, 21.918], [1.161, 7.36, 18.274], [9.971, 2.436, 23.445], [2.974, -0.007, 23.385], [8.225, 6.532, 23.019], [2.973, 2.434, 23.443], [2.486, 8.151, 15.991], [9.652, 6.432, 16.765], [1.226, 8.002, 21.621], [9.97, 5.243, 23.387], [2.977, 9.118, 21.918], [6.635, 8.725, 11.078], [1.428, 9.582, 16.008], [0.184, 5.538, 15.704], [4.702, 9.456, 17.814], [1.198, 5.083, 12.53], [7.713, 7.726, 10.038], [8.12, 9.15, 17.756], [2.805, 5.709, 10.632], [8.933, 1.07, 11.935], [9.861, 3.821, 16.063], [1.49, 2.811, 14.022], [8.497, -0.066, 16.093], [7.097, 9.508, 15.435], [7.022, 3.134, 14.996], [8.075, 5.327, 19.509], [1.894, 1.141, 13.655], [9.115, 1.207, 14.966], [6.41, 4.148, 19.822], [9.751, 10.076, 12.384], [10.157, 9.461, 16.265], [10.122, 4.101, 19.846], [8.798, 2.903, 14.887], [8.022, 1.233, 17.42]]}, "run_times": ["melt and quench of 2 cells with the learned potential PET-MAD, 64 runs (167 atoms): 1,915 to 5,042 s each on 4 vCPUs (AMD EPYC, Intel Xeon).", "r²SCAN relaxation, 128 runs (167 atoms): 102 to 1,306 s each on 16 vCPUs (AMD EPYC, Intel Xeon).", "HSE06 single point, 4 runs (167 atoms): 376 to 426 s each on 16 vCPUs (AMD EPYC)."]}